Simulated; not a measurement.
{"formula": "Cs2AgRhBr6", "space_group": "Fm-3m", "property": "orbital make-up of the electronic states", "method": {"name": "r²SCAN+rVV10, with Löwdin's projections of the states", "program": "our DFT code", "known_error": "In our tests on 61 crystals, our DFT code and VASP agreed within 0.05 eV on a centre and 1 point on a share nine times in ten, but another choice of orbitals often changes a share by 10 to 60% of itself, and typically moves a centre by 0.1 eV, or by 0.3 for an early metal's d and 0.7 for a metal's p."}, "notes": ["Our DFT code projects the states on free atoms' orbitals, made orthogonal by Löwdin's method, and our own script averages over energy, so counts and shares are approximate.", "A shell's centre is the mean energy of the middle 80% of its filled states, over all its element's atoms, and its marks are the means around their 10% and 90% points. Its count includes its share of the bonds, so a formally empty shell has one too.", "Energies are from the valence-band top, and states are counted down to −12 eV, or −17 for Cs 5p and Br 4p. A shell may have gaps between its marks, so its centre is a mean and needn't be a level. Weight in a distant band can pull a mark far out, and the centre too.", "The shares of the highest filled and the lowest empty state are means over any states that are degenerate with them. Those within 0.3 eV can differ, since a flatter band nearby can outweigh that state.", "The rest of the states lies in shells that aren't named, such as most elements' outer s, or in no orbital, as between the atoms. Most metals' empty p shells aren't projected on, so their neighbours' counts and shares take in part of that weight.", "The empty d shell of Cs isn't projected on, so the other atoms' shares take in part of that weight.", "These states are calculated without spin–orbit coupling, which would split Br 4p and Cs 5p.", "The remaining notes are on the crystal's structure and ground state.", "r²SCAN+rVV10 puts Cu's and Ag's filled d levels too high, so such a compound's gap is typically 1 to 2 eV too narrow, and can close."], "values": {"filled_shells": {"Cs 5p": {"electrons_per_atom": 6.0, "centre_eV": -6.79, "lower_mark_eV": -6.9, "upper_mark_eV": -6.5}, "Ag 4d": {"electrons_per_atom": 9.8, "centre_eV": -2.91, "lower_mark_eV": -4.1, "upper_mark_eV": -1.3}, "Rh 4d": {"electrons_per_atom": 7.8, "centre_eV": -1.67, "lower_mark_eV": -4.0, "upper_mark_eV": -0.1}, "Br 4p": {"electrons_per_atom": 5.5, "centre_eV": -1.95, "lower_mark_eV": -4.1, "upper_mark_eV": -0.5}}, "shares_within_0.3_eV_of_the_valence_band_top_percent": {"Rh 4d": 57, "Br 4p": 40, "Ag 4d": 1, "the rest": 2}, "shares_within_0.3_eV_of_the_conduction_band_bottom_percent": {"Rh 4d": 51, "Br 4p": 20, "Ag 4d": 1, "the rest": 28}, "shares_of_the_highest_filled_state_percent": {"Rh 4d": 57, "Br 4p": 42, "the rest": 1}, "shares_of_the_lowest_empty_state_percent": {"Rh 4d": 54, "Br 4p": 13, "Ag 4d": 1, "the rest": 32}}, "structure": {"cell": {"a": 10.606}, "sites": [["Cs", "8c", 0.25, 0.25, 0.25], ["Ag", "4a", 0, 0, 0], ["Rh", "4b", 0.5, 0.5, 0.5], ["Br", "24e", 0.2626, 0, 0]], "relaxed_in": "r²SCAN+rVV10", "starting_structure": "a calculated one from the Alexandria database"}, "ground_state": {"method": "r²SCAN+rVV10", "program": "our DFT code", "energy_above_hull_meV_per_atom": 10, "magnetic_order": "none"}, "notes_on_the_results": {"notes": ["The highest energy at which Cs 5p holds most of the states is −6.65 eV, and the next band begins 1.45 eV above that."]}, "run_times": {"this_property": ["Our DFT code, r²SCAN+rVV10 single point with density of states (10 atoms, 5×5×5 k-mesh, 9×9×9 k-mesh for the density of states): 15 s on 16 vCPUs (Intel Xeon)."]}}